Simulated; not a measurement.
{"formula": "Rb6VP4", "space_group": "P6_3mc", "property": "plasma frequency and Fermi velocity", "method": {"name": "r²SCAN+rVV10", "program": "The DFT code and BoltzTraP2 26.3.1", "known_error": "In our tests on 28 metals, its plasma frequencies missed the measured ones by 13% in the median and were mostly too high, most of all in the magnets Fe and FeSn, at 1.7 and 2.6 times the measured."}, "notes": ["BoltzTraP2 interpolated the bands from 444 irreducible k-points. The sums over the Fermi surface are at 300 K, without spin–orbit coupling. The plasma frequency is Drude's, unscreened. All electrons are taken to have one mean free path λ, which isn't calculated. Correlations that make electrons heavier are left out.", "These are the figures of the magnetic order that is given, and can change much with that order.", "The remaining notes are on the crystal's structure and ground state.", "r²SCAN+rVV10 can give a metal moments that are too large, or that the real one lacks, and can choose the wrong order."], "structure": {"cell": {"a": 10.269, "c": 8.292}, "sites": [["Rb", "6c", 0.1445, 0.8555, 0], ["Rb", "6c", 0.4666, 0.5334, 0.3131], ["V", "2b", "1/3", "2/3", 0.7081], ["P", "2b", "1/3", "2/3", 0.9809], ["P", "6c", 0.211, 0.789, 0.6206]], "relaxed_in": "r²SCAN+rVV10", "starting_structure": "a calculated one from the Alexandria database"}, "values": {"plasma_frequency_eV": 0.49, "rms_fermi_velocity_1e5_m_per_s": 0.55, "resistivity_times_mean_free_path_1e-16_ohm_m2": 130, "lowest_plasma_frequency_eV": 0.45, "highest_plasma_frequency_eV": 0.57, "resistivity_times_mean_free_path_along_best_axis_1e-16_ohm_m2": 100.0, "resistivity_times_mean_free_path_along_worst_axis_1e-16_ohm_m2": 153, "spin_polarisation_of_current_percent": -100}, "ground_state": {"method": "r²SCAN+rVV10", "program": "dft", "energy_above_hull_meV_per_atom": 8, "magnetic_order": "ferromagnetic"}, "notes_on_the_results": {"notes": ["The plasma frequency is 0.45 eV in the ab plane and 0.57 along c, with a root mean square of 0.49.", "The resistivity times λ is 153 × 10⁻¹⁶ Ω m² in the ab plane and 100 along c, with a harmonic mean of 130.", "The mean plasma frequency is 0.02 eV for the majority spin and 0.49 eV for the minority spin, which add in squares. In these sums the two spins have 0.00 and 1.05 states per eV and atom. With one relaxation time, the current's spin polarisation is 100%, in favour of the minority spin.", "The remaining notes are on the crystal's structure and ground state.", "The ground state's Fermi level lies about 0.3 eV below a gap of about 0.5 eV, with 2 holes between them for every 22 atoms."]}, "run_times": {"this_property": ["r²SCAN+rVV10 single point with band energies, 9 runs (22 atoms, 6×6×6 k-mesh, spin-polarised): from 47 s (bands at 40 k-points) to 6.0 min (bands at 444 k-points) on 16 vCPUs, summing to 26 min.", "BoltzTraP2, band interpolation and Boltzmann transport, 5 runs (22 atoms, 12 bands): from 3 s (20 irreducible k-points) to 10 s (444 irreducible k-points) on 4 vCPUs (AMD EPYC), summing to 24 s.", "Together these used 7.0 vCPU-hours."]}}